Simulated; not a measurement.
{"formula": "NaLiIrF6", "space_group": "P-31c", "property": "electric field gradients and quadrupole couplings", "method": {"name": "r²SCAN", "program": "dft", "known_error": "These runs use the DFT code's usual PAW data, as the ground state did."}, "notes": ["The gradients are for atoms at rest. Vzz is the tensor's principal value of largest size. A coupling is the size of eQVzz/h, for the isotope's tabulated quadrupole moment Q (Stone, IAEA, INDC(NDS)-0833, 2021).", "Spin–orbit coupling is left out, which can move the gradients at and beside Ir. In our tests it moved some heavy elements' by next to nothing, and Bi's in Bi₂Se₃ by over half.", "The gradients are those of the magnetic state, whose order, uneven filling of the orbitals or slight distortion can give a site a gradient or an asymmetry that the structure's symmetry forbids. Where it makes a site's atoms differ, the largest is given. An NQR line leaves out the hyperfine field of that order, which would split it.", "The gradient at Ir depends on how its open d shell is filled, which spin–orbit coupling, left out here, can change. In our tests on four salts of Fe with nearly degenerate d orbitals, the splittings were mostly 1.6 to 3 times too large.", "The remaining notes are on the crystal's structure and ground state.", "The magnetic orders were compared without spin–orbit coupling, which is strong on Ir, and can change which is lowest.", "r²SCAN can choose the wrong magnetic order, or give one to a crystal that really has none."], "caution": "The crystal's structure or ground state is in some doubt; see the notes after the results.", "values": {"sites": {"Na": {"Vzz_1e21_V_per_m2": -0.33, "asymmetry": 0.0, "isotope": "23Na", "quadrupole_coupling_size_MHz": 0.836, "highest_NQR_line_MHz": 0.418}, "Li": {"Vzz_1e21_V_per_m2": -0.011, "asymmetry": 0.0, "isotope": "7Li", "quadrupole_coupling_size_MHz": 0.011, "highest_NQR_line_MHz": 0.005}, "Ir": {"Vzz_1e21_V_per_m2": 45.1, "asymmetry": 0.0, "Vzz_axis": "along c", "isotope": "191Ir", "quadrupole_coupling_size_MHz": 891, "highest_NQR_line_MHz": 445}, "F": {"Vzz_1e21_V_per_m2": 16.4, "asymmetry": 0.28}}}, "structure": {"cell": {"a": 5.189, "c": 9.748}, "sites": [["Na", "2b", 0, 0, 0], ["Li", "2c", "1/3", "2/3", 0.25], ["Ir", "2d", "2/3", "1/3", 0.25], ["F", "12i", 0.013, 0.3589, 0.6409]], "relaxed_in": "r²SCAN", "starting_structure": "a calculated one from the Alexandria database"}, "ground_state": {"method": "r²SCAN", "program": "dft", "energy_above_hull_meV_per_atom": 11, "magnetic_order": "ferromagnetic", "kind_of_order_is_decided_in_this_method": false}, "notes_on_the_results": {"notes": ["By Löwdin's projections in the DFT code, Ir's d orbitals hold 6.71 electrons, and dxy + dx²−y² − (dxz + dyz)/2 − dz² is +0.46, with z along the axis of Vzz. These counts move charge from anions to cations, so they compare only between sites with like neighbours, and to about 0.03 electron. A positive imbalance makes Vzz more positive, but uneven p orbitals, which aren't counted, often outweigh it.", "The gradient at Ir is less sure than the known error says.", "The remaining notes are on the crystal's structure and ground state.", "The magnetic order is undecided, since the lowest states are too close to rank with confidence.", "Without a U, the gap in r²SCAN of a compound with moments on an open d shell can be several times too narrow.", "We don't give the band gap with spin–orbit coupling, which is in doubt."]}, "run_times": {"this_property": ["r²SCAN single point with electric field gradients (18 atoms, 196 k-points, spin-polarised): 4.9 min on 4 vCPUs (Intel Xeon).", "r²SCAN single point (18 atoms, 196 k-points, spin-polarised): 27 s on 16 vCPUs (Intel Xeon).", "Together these used 27 vCPU-minutes."]}}